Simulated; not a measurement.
{"formula": "MgZn13", "space_group": "Fm-3c", "property": "relaxed structure and formation energy", "method": {"name": "r²SCAN", "program": "dft", "known_error": "On alloys and other crystals with few anions or none in our tests, it missed measured formation enthalpies by 0.05 eV per atom and volumes by 1.5% on average. Its competing phases and elements may have used any of our builds. Put on one zero, their energies agreed within 0.13 meV per atom in nine of ten, but about one magnetic run in fifty ended in another state."}, "notes": ["A learned potential took the relaxation's first steps, and DFT finished it. No distortion of lower symmetry was looked for, except any that an order of spins or orbitals brings, so the crystal may be unstable against one.", "The hull is built from a list of measured and predicted phases of these elements, in the same method. Most of those were relaxed by a learned potential and then loosely by DFT, which in a few left the potential's cell as it was.", "The states at the Fermi level are averaged over about 0.1 eV.", "A label such as Zn1 counts that element's sites, in the structure's order.", "The formation energy is relative to hcp Mg and hcp Zn.", "Our list of phases has no other structure of this formula, so none was compared."], "structure": {"cell": {"a": 12.011}, "sites": [["Mg", "8a", 0.25, 0.25, 0.25], ["Zn", "8b", 0, 0, 0], ["Zn", "96i", 0, 0.1197, 0.1805]], "relaxed_in": "r²SCAN", "before_relaxation": {"source": "a guess, made by putting other elements into another crystal's structure, and relaxing or resizing it with learned potentials", "space_group": "Fm-3c", "cell": {"a": 12.01}, "sites": [["Mg", "8a", 0.25, 0.25, 0.25], ["Zn", "8b", 0, 0, 0], ["Zn", "96i", 0, 0.1194, 0.1805]]}}, "values": {"formation_energy_eV_per_atom": -0.01, "energy_above_hull_meV_per_atom": 29, "cohesive_energy_eV_per_atom": 1.5, "band_gap_eV": 0.0, "states_at_fermi_level_per_eV_per_atom": 0.12, "unenhanced_sommerfeld_coefficient_mJ_per_K2_per_mol_of_atoms": 0.28, "density_g_per_cm3": 6.7, "volume_Å3_per_atom": 15.47, "magnetic_order": "none", "dimensions_of_bonding": 3, "is_polar": false, "nearest_neighbours_Å": {"Zn–Zn": 2.51, "Mg–Zn": 3.49}, "neighbours": {"Mg": "24 Zn at 3.49 Å", "Zn1": "12 Zn at 2.60 Å [icosahedron]", "Zn2": "10 Zn at 2.51 to 2.88 Å and 2 Mg at 3.49 Å"}, "lowest_mixture_of_other_formulas": [{"formula": "Zn", "share_of_atoms": 0.536}, {"formula": "Mg2Zn11", "space_group": "Pm-3", "share_of_atoms": 0.464, "formation_energy_eV_per_atom": -0.084, "structure_is_from": "the Materials Project"}], "energy_above_that_mixture_meV_per_atom": 29}, "notes_on_the_results": {"notes": ["The relaxed crystal is itself among the listed phases, one built by analogy with a form of CaZn₁₃.", "No lower state came from starting with parallel or opposed spins."]}, "run_times": {"relaxation_and_ground_state": ["The learned potential PET-MAD, first guess at the structure, which DFT may not use (28 atoms): 7 s on 4 vCPUs (AMD EPYC).", "r²SCAN single point, 3 runs (28 atoms): from 17 s (108 k-points, light settings) to 27 s (3×3×3 k-mesh, spin-polarised) on 4 vCPUs (Intel Xeon), summing to 62 s.", "r²SCAN single point, 5 runs (spin-polarised, light settings): from 11 s (28 atoms, 5×5×5 k-mesh) to 33 s (56 atoms, 54 k-points) on 16 vCPUs (Intel Xeon), summing to 96 s.", "r²SCAN relaxation, 2 runs (28 atoms): 10 s (5×5×5 k-mesh, 5 steps) and 15 s (6×6×6 k-mesh, 4 steps) on 16 vCPUs.", "r²SCAN single point with band energies (28 atoms, 5×5×5 k-mesh, bands at 29 k-points): 13 s on 16 vCPUs (Intel Xeon).", "Together these used 40 vCPU-minutes."]}}